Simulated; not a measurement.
{"formula": "Ba2In6Ge3", "space_group": "P-62m", "property": "relaxed structure and formation energy", "method": {"name": "r²SCAN", "program": "dft", "known_error": "On alloys and other crystals with few anions or none in our tests, it missed measured formation enthalpies by 0.05 eV per atom and volumes by 1.5% on average. Its competing phases and elements may have used any of our builds. Put on one zero, their energies agreed within 0.13 meV per atom in nine of ten, but about one magnetic run in fifty ended in another state."}, "notes": ["A learned potential took the relaxation's first steps, and DFT finished it. No distortion of lower symmetry was looked for, except any that an order of spins or orbitals brings, so the crystal may be unstable against one.", "The hull is built from a list of measured and predicted phases of these elements, in the same method. Most of those were relaxed by a learned potential and then loosely by DFT, which in a few left the potential's cell as it was.", "The states at the Fermi level are averaged over about 0.1 eV.", "A label such as In1 counts that element's sites, in the structure's order.", "The formation energy is relative to bcc Ba, tetragonal In and diamond Ge.", "Our list of phases has no other structure of this formula, so none was compared."], "caution": "Some of these results are doubtful; see the notes after them.", "values": {"formation_energy_eV_per_atom": -0.307, "energy_above_hull_meV_per_atom": 129, "cohesive_energy_eV_per_atom": 3.04, "band_gap_eV": 0.0, "states_at_fermi_level_per_eV_per_atom": 0.46, "unenhanced_sommerfeld_coefficient_mJ_per_K2_per_mol_of_atoms": 1.08, "density_g_per_cm3": 6.29, "volume_Å3_per_atom": 28.36, "magnetic_order": "none", "dimensions_of_bonding": 3, "is_polar": false, "nearest_neighbours_Å": {"In–Ge": 2.81, "Ba–Ge": 3.58}, "neighbours": {"Ba": "6 Ge at 3.58 Å and 9 In (3 at 3.77 and 6 at 3.86 Å)", "In1": "2 Ge at 2.81 Å, 6 In (2 at 3.02 and 4 at 3.26 Å) and 2 Ba at 3.77 Å", "In2": "3 Ge (1 at 2.83 and 2 at 3.14 Å), 4 In at 3.26 Å and 4 Ba at 3.86 Å", "Ge": "5 In (2 at 2.81, 1 at 2.83 and 2 at 3.14 Å) and 4 Ba at 3.58 Å"}, "lowest_mixture_of_other_formulas": [{"formula": "BaIn4", "space_group": "I4/mmm", "share_of_atoms": 0.682, "formation_energy_eV_per_atom": -0.513, "structure_is_from": "the Materials Project"}, {"formula": "Ge", "share_of_atoms": 0.182}, {"formula": "BaGe2", "space_group": "Pnma", "share_of_atoms": 0.136, "formation_energy_eV_per_atom": -0.631, "structure_is_from": "the Materials Project"}], "energy_above_that_mixture_meV_per_atom": 129}, "structure": {"cell": {"a": 8.976, "c": 4.471}, "sites": [["Ba", "2c", "1/3", "2/3", 0], ["In", "3f", 0.1944, 0, 0], ["In", "3g", 0.6994, 0, 0.5], ["Ge", "3g", 0.3843, 0, 0.5]], "relaxed_in": "r²SCAN", "before_relaxation": {"source": "a calculated one from the Alexandria database", "space_group": "P-62m", "cell": {"a": 8.916, "c": 4.675}, "sites": [["Ba", "2c", "1/3", "2/3", 0], ["In", "3f", 0.1979, 0, 0], ["In", "3g", 0.6998, 0, 0.5], ["Ge", "3g", 0.3817, 0, 0.5]]}}, "notes_on_the_results": {"notes": ["In a separate calculation of its elastic constants at 0 K, a strain lowered the structure's energy, so it came out mechanically unstable. These values are for it undistorted.", "No lower state came from starting with parallel or opposed spins."]}, "run_times": {"relaxation_and_ground_state": ["The learned potential PET-MAD, first guess at the structure, which DFT may not use (11 atoms): 14 s on 4 vCPUs (AMD EPYC).", "r²SCAN single point, 6 runs (11 atoms): from 19 s (128 k-points, light settings) to 60 s (128 k-points, spin-polarised, light settings) on 4 vCPUs (Intel Xeon), summing to 3.7 min.", "r²SCAN single point, 4 runs (22 atoms, spin-polarised, light settings): from 12 s to 37 s (both of those: 64 k-points) on 16 vCPUs, summing to 1.9 min.", "r²SCAN relaxation, 2 runs (11 atoms): 9 s (200 k-points, 6 steps) and 19 s (396 k-points, 4 steps) on 16 vCPUs.", "r²SCAN single point with band energies (11 atoms, 225 k-points, bands at 98 k-points): 17 s on 16 vCPUs (AMD EPYC).", "Together these used 58 vCPU-minutes."]}}